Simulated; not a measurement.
{"formula": "NaFe(SO4)F·2H2O", "space_group": "P2_1/m", "property": "magnetic ordering temperature, exchange couplings and magnons", "method": {"name": "r²SCAN+U (U = 2.5 eV on Fe) fit to collinear orders' energies, with a classical Monte Carlo", "program": "The DFT code and UppASD 6.0.2", "known_error": "On oxides and fluorides with a U it was mostly too low, and came within a quarter of the measured ordering temperature for 7 of 9 in our first test but only 1 of 11 in a second, where it gave 0.1 to 2 times the measured one, and it was far too high for a ferromagnetic iodide."}, "notes": ["These values belong to the calculated collinear order, which may well not be the real one, and another order would have others.", "The couplings are from the energies of collinear orders, with the relaxed crystal held. 15 runs were made, in cells of up to 56 atoms. The k-meshes have 16 to 40 points.", "The model leaves out anisotropy, which can hold a collinear order against a small gain.", "The Curie–Weiss temperature is much rougher than an ordering temperature, and can have the wrong sign where couplings compete.", "A coupling's neighbours are the number of such pairs that an atom of its first site has, on average.", "With the same couplings, quantum spins S would have mean-field and Curie–Weiss temperatures (S + 1)/S times as large as these classical ones.", "With a U the couplings and magnons may still be too strong. Classical spins order too low, which can hide that in the temperature.", "The remaining notes are on the crystal's structure and ground state.", "In our tests on oxides, the gap in r²SCAN with a U missed measured ones by 0.5 eV on average, and was about as often too wide as too narrow.", "r²SCAN+U can choose the wrong magnetic order, or give one to a crystal that really has none."], "caution": "Some of these results are doubtful; see the notes after them.", "structure": {"cell": {"a": 5.739, "b": 7.355, "c": 7.246, "beta": 113.65}, "sites": [["Na", "2e", 0.3718, 0.25, 0.7986], ["Fe", "2a", 0, 0, 0], ["H", "4f", 0.3037, 0.5913, 0.3807], ["H", "4f", 0.4311, 0.0685, 0.3113], ["S", "2e", 0.8442, 0.25, 0.3039], ["O", "2e", 0.1061, 0.25, 0.4527], ["O", "2e", 0.6621, 0.25, 0.4071], ["O", "4f", 0.2143, 0.5859, 0.8274], ["O", "4f", 0.3399, 0.5469, 0.2681], ["F", "2e", 0.1197, 0.25, 0.9704]], "relaxed_in": "r²SCAN+U (U = 2.5 eV on Fe)", "starting_structure": "a calculated one from the Materials Project"}, "values": {"neel_temperature_K": null, "mean_field_temperature_K": null, "curie_weiss_temperature_K": -45, "model_keeps_the_order": false, "magnon_bandwidth_meV": null, "mean_spins_with_what_they_induce_μB": {"Fe": 4.0}, "chief_couplings": [{"pair": "Fe–Fe", "distance_Å": 3.68, "neighbours": 2, "spins": "opposed", "J_meV": -5.84}, {"pair": "Fe–Fe", "distance_Å": 7.22, "neighbours": 2, "spins": "parallel", "J_meV": -0.04}]}, "ground_state": {"method": "r²SCAN+U", "program": "dft", "energy_above_hull_meV_per_atom": 0, "magnetic_order": "antiferromagnetic"}, "notes_on_the_results": {"notes": ["They are fitted to E = −Σ J e·e over pairs of unit vectors, so a positive J favours parallel spins. There are 6 couplings, out to 7.4 Å, which take in those of longer bonds. Of the couplings, 4 are too small to tell from none, and taken as none. The fit misses the energies by 0.03 meV per spin, where those energies span 12 meV per spin.", "All of one atom's couplings add up to: Fe +11.6 meV. In such a sum each counts as positive where it favours this order. In the model, parallel spins lie 12 meV per spin above this order, with the structure held.", "Cooled in UppASD, the model ends in a spiral or canted state, 0.07 meV per spin below this order. That gain is 1.2% of the cooled state's energy. In that state the Fe–Fe pairs at 7.22 Å that are parallel in this order have a mean cosine of −1.00.", "In a classical Monte Carlo (UppASD) the cooled state orders at 3.8 K, against 45 K in mean field. Since that state isn't the collinear order that was calculated, neither of its temperatures is given as a value. Its couplings of over a twentieth of the strongest join the spins only into chains. The Monte Carlo's figure then rests on what little holds the order together, and on the shape of the sample that was simulated, so it isn't given as a value. Whether and where the real crystal orders would also depend on quantum fluctuations and on the anisotropy, which is left out."]}, "run_times": {"this_property": ["r²SCAN+U single point, 15 runs (spin-polarised): from 11 s (28 atoms, 40 k-points) to 53 s (56 atoms, 24 k-points) on 16 vCPUs (AMD EPYC), summing to 6.8 min.", "UppASD, classical Heisenberg Monte Carlo temperature scan with the model's ground state (2 spins and 4 couplings per cell, supercells of some thousands of spins): 68 s on 16 vCPUs (AMD EPYC).", "Together these used 2.1 vCPU-hours."]}}